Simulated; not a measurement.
{"formula": "AgBr", "space_group": "Fm-3m", "property": "relaxed structure and ground state", "method": {"name": "r²SCAN+D3", "program": "dft", "in_general": "The crystal is relaxed with density functional theory in a plane-wave PAW code, using r²SCAN+D3, with spin. That is r²SCAN, a meta-GGA functional, with the D3(BJ) correction for dispersion forces. DFT starts from a learned potential's guess (PET-MAD or PET-OMat) where that lies near the starting structure, and from the starting structure too where the guess goes far. A few collinear magnetic orders are tried wherever a moment survives, and the relaxation keeps the starting symmetry unless such an order lowers it. All this is at 0 K, for perfectly ordered crystals, without zero-point energy, spin–orbit coupling or a Hubbard U. D3 adds an attraction between pairs of atoms, whose strength goes by their elements and their numbers of neighbours. It is used with Becke–Johnson damping and without its three-body term. D4 has one, but its pair terms differ too, since they depend on charges and have other fitted numbers. In the binding between layers, chains or molecules, that difference outweighed the triples in about half of 38 crystals that we compared. For some elements the pairs' strength can change abruptly with the number of neighbours, which put steps of up to 75 meV per atom in the energies of their measured crystals as we scaled the cells. Such steps turned up with Cr, Mn, Fe, Co, Ni, Ge, Mo, Tc, Ru, Pd, In, Sn, W, Re, Tl and Pb, though seldom with some of them."}, "values": {"volume_Å3_per_atom": 23.64, "density_g_per_cm3": 6.6, "formation_energy_eV_per_atom": -0.432, "band_gap_eV": 1.29, "least_direct_gap_eV": 3.29, "magnetic_order": "none"}, "structure": {"cell": {"a": 5.74}, "sites": [["Ag", "4a", 0, 0, 0], ["Br", "4b", 0.5, 0.5, 0.5]], "relaxed_in": "r²SCAN+D3", "starting_structure": "a measured one from the Crystallography Open Database", "before_relaxation": {"space_group": "Fm-3m", "cell": {"a": 5.772}, "sites": [["Ag", "4a", 0, 0, 0], ["Br", "4b", 0.5, 0.5, 0.5]]}}, "measured": ["Measured at an unlisted temperature: a = 5.772 Å (Hull and Keen, Physical Review B, 1999; COD 9011682). The relaxed volume is 1.6% smaller."], "notes_on_the_results": {"notes": ["Relaxed AgBr: space group Fm-3m, 2 atoms in the primitive cell, 23.64 Å³ per atom, 6.60 g/cm³", "Neighbours: Ag has 6 Br at 2.87 Å [AgBr₆ octahedron]. Br has 6 Ag at 2.87 Å.", "Formation energy: −0.432 eV per atom, from fcc Ag (space group Fm-3m) and solid Br₂ (space group Cmce).", "Magnetism: no moments. No lower state came from starting with parallel or opposed spins.", "Band gap (r²SCAN+D3): 1.29 eV, indirect, from L to Γ. The least direct gap is 3.29 eV, at Γ."]}, "run_times": {"this_calculation": ["r²SCAN+D3 single point, 5 runs: from 1 s (2 atoms, 128 k-points, light settings) to 2 s (2 atoms, 9×9×9 k-mesh) on 4 vCPUs, summing to 8 s.", "r²SCAN+D3 relaxation (2 atoms, 6×6×6 k-mesh, 4 steps): 2 s on 4 vCPUs (Intel Xeon).", "r²SCAN+D3 single point with band energies, 2 runs (2 atoms, 6×6×6 k-mesh): 1 s (bands at 52 k-points) and 1 s (bands at 5 k-points) on 4 vCPUs (Intel Xeon).", "s-dftd3, D3 dispersion energies at several volumes (2 atoms): 1 s on 4 vCPUs (AMD EPYC).", "Together these used 52 vCPU-seconds."]}}